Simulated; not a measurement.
{"formula": "C16H14MnN8", "space_group": "P2_1/c", "property": "Bader charges", "method": {"name": "r²SCAN+rVV10, with Bader's analysis of the density", "program": "our DFT code", "known_error": "In our tests on over 100 crystals, our DFT code's and VASP's mean charges of an element differed by 0.01 e in the median, and by about 0.3 e at most, in perchlorates, where our DFT code's match a calculation with all the electrons."}, "notes": ["Sites are numbered by element in the order of the structure's list, and are given only where an element's atoms differ by 0.05 e or more.", "A Bader charge is not an oxidation state: in a salt it's usually smaller, and in an alloy it also counts how the atoms share the space.", "Our own script averages the atoms' charges, and gives any maximum of the density on a bond between two like atoms of a non-metal or metalloid to those atoms.", "The remaining notes are on the crystal's structure and ground state.", "Without a U, the gap in r²SCAN+rVV10 of a compound with moments on an open d shell can be several times too narrow.", "r²SCAN+rVV10 can choose the wrong magnetic order, or give one to a crystal that really has none."], "caution": "The crystal's structure or ground state is in some doubt; see the notes after the results.", "structure": {"cell": {"a": 8.342, "b": 13.992, "c": 7.32, "beta": 103.71}, "sites": [["Mn", "2a", 0, 0, 0], ["C", "4e", 0.0877, 0.2185, -0.019], ["C", "4e", 0.1674, 0.5755, 0.9361], ["C", "4e", 0.2075, 0.595, 0.2521], ["C", "4e", 0.1743, 0.1968, 0.521], ["C", "4e", 0.3128, 0.1307, 0.1303], ["C", "4e", 0.3382, 0.1986, 0.6235], ["C", "4e", 0.4074, 0.2123, 0.1775], ["C", "4e", 0.435, 0.1086, 0.6739], ["N", "4e", 0.1166, 0.5406, 0.7887], ["N", "4e", 0.1949, 0.5785, 0.405], ["N", "4e", 0.1547, 0.1329, 0.0352], ["N", "4e", 0.2313, 0.6197, 0.0907], ["H", "4e", -0.0406, 0.218, 0.9043], ["H", "4e", 0.1153, 0.1296, 0.4715], ["H", "4e", 0.3637, 0.0602, 0.1705], ["H", "4e", 0.3789, 0.0642, 0.7651], ["H", "4e", 0.5654, 0.5668, 0.9525], ["H", "4e", 0.4377, 0.623, 0.7522], ["H", "4e", 0.4665, 0.7065, 0.2411]], "relaxed_in": "r²SCAN+rVV10", "starting_structure": "a measured one from the Crystallography Open Database"}, "values": {"mean_charges_e": {"Mn": 1.58, "C": 0.57, "N": -1.44, "H": 0.06}, "charges_of_unlike_sites_e": {"C1": 0.53, "C2": 1.78, "C3": 1.76, "C4": -0.02, "C5": 0.53, "C6": 0.0, "C7": -0.02, "C8": -0.03, "N1": -1.44, "N2": -1.42, "N3": -1.36, "N4": -1.53, "H1": 0.08, "H2": 0.07, "H3": 0.08, "H4": 0.05, "H5": 0.03, "H6": 0.05, "H7": 0.09}, "mean_basin_volumes_Å3": {"Mn": 9.9, "C": 9.7, "N": 18.0, "H": 6.6}}, "ground_state": {"method": "r²SCAN+rVV10", "program": "our DFT code", "energy_above_hull_meV_per_atom": 220, "magnetic_order": "antiferromagnetic"}, "notes_on_the_results": {"notes": ["The basins leave out 3% of the cell, where the density is under 0.001 electrons per bohr³.", "The remaining notes are on the crystal's structure and ground state.", "The crystal's relaxation moved far from the starting structure.", "Its volume ends 8% smaller and its cell's a ends 12% shorter than in the measured structure from which it began. The calculation leaves out thermal and zero-point expansion.", "The spins lie 7.3 Å or more apart and hardly couple, so they would be paramagnetic at all but the lowest temperatures."]}, "run_times": {"this_property": ["Our DFT code, r²SCAN+rVV10 single point with Bader charges (156 atoms, 24 k-points, spin-polarised): 12 min on 16 vCPUs (AMD EPYC)."]}}